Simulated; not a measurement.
{"formula": "Ca2Pd5Sn", "space_group": "I4mm", "property": "orbital make-up of the electronic states", "method": {"name": "r²SCAN, with Löwdin's projections of the states", "program": "our DFT code", "known_error": "In our tests on 61 crystals, our DFT code and VASP agreed within 0.05 eV on a centre and 1 point on a share nine times in ten, but another choice of orbitals often changes a share by 10 to 60% of itself, and typically moves a centre by 0.1 eV, or by 0.3 for an early metal's d and 0.7 for a metal's p."}, "notes": ["Our DFT code projects the states on free atoms' orbitals, made orthogonal by Löwdin's method, and our own script averages over energy, so counts and shares are approximate.", "A shell's centre is the mean energy of the middle 80% of its filled states, over all its element's atoms, and its marks are the means around their 10% and 90% points. Its count includes its share of the bonds, so a formally empty shell has one too.", "Energies are from the Fermi level, and states are counted down to −12 eV, or −17 for Sn 5s and Sn 5p. A shell may have gaps between its marks, so its centre is a mean and needn't be a level. Weight in a distant band can pull a mark far out, and the centre too.", "Densities of states are of both spins, and are converged to about 5%, except beside narrow peaks and in dips. Those at the Fermi level are averaged over about 0.1 eV, so beside a steep edge they take in its tail.", "The rest of the states lies in shells that aren't named, such as most elements' outer s, or in no orbital, as between the atoms. Most metals' empty p shells aren't projected on, so their neighbours' counts and shares take in part of that weight.", "The empty d shell of Ca is projected on for the shares, and not for the counts.", "The d shell of Ca is wide enough to take in part of the neighbours' states, so its weight at the Fermi level can be too high.", "These states are calculated without spin–orbit coupling, which would split Sn 5p."], "values": {"filled_shells": {"Pd 4d": {"electrons_per_atom": 9.5, "centre_eV": -2.76, "lower_mark_eV": -4.0, "upper_mark_eV": -1.3}, "Sn 5s": {"electrons_per_atom": 1.4, "centre_eV": -7.99, "lower_mark_eV": -8.7, "upper_mark_eV": -2.8}, "Sn 5p": {"electrons_per_atom": 3.1, "centre_eV": -3.13, "lower_mark_eV": -4.9, "upper_mark_eV": -0.4}}, "states_at_the_fermi_level_per_eV_per_atom": 0.25, "mean_states_per_eV_per_atom_in_ranges_from_the_fermi_level": {"−1.5 to 0 eV": 0.71, "−0.3 to 0 eV": 0.36, "0 to 0.3 eV": 0.14, "0 to 1.5 eV": 0.32}, "shares_at_the_fermi_level_percent": {"Pd 4d": 47, "Sn 5p": 20, "Ca 3d": 8, "Sn 5s": 2, "the rest": 24}, "states_at_the_fermi_level_per_eV_per_atom_of_its_element": {"Ca 3d": 0.079, "Pd 4d": 0.19, "Sn 5s": 0.031, "Sn 5p": 0.41}}, "structure": {"cell": {"a": 6.352, "c": 7.152}, "sites": [["Ca", "4b", 0, 0.5, 0], ["Pd", "2a", 0, 0, 0.0284], ["Pd", "8c", 0.2236, 0.2236, 0.7447], ["Sn", "2a", 0, 0, 0.4278]], "relaxed_in": "r²SCAN", "starting_structure": "a calculated one from the Alexandria database"}, "ground_state": {"method": "r²SCAN", "program": "our DFT code", "energy_above_hull_meV_per_atom": 71, "magnetic_order": "none"}, "notes_on_the_results": {"notes": ["Within 1.5 eV of the Fermi level the density of states, per eV and atom and averaged over about 0.1 eV, is highest (1.58) at −1.40 eV. Within 1.5 eV of the Fermi level it is lowest (0.12) at +0.20 eV."]}, "run_times": {"this_property": ["Our DFT code, r²SCAN single point with density of states, 2 runs (8 atoms, 8×8×8 k-mesh, 15×15×15 k-mesh for the density of states): 21 to 31 s each on 16 vCPUs (AMD EPYC).", "Of these, the runs added for the analysis of the shells (methods run: r²SCAN) used 8.3 vCPU-minutes.", "Of these, the runs added for the analysis of the Fermi level (methods run: r²SCAN) used 5.6 vCPU-minutes.", "A calculation may also rest on runs that weren't added for it."]}}